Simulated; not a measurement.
{"formula": "Sr2TaN3", "space_group": "C2/c", "property": "effective masses", "method": {"name": "r²SCAN without spin–orbit coupling or phonons, as the bare bands' conductivity masses, averaged over each edge's carriers at 300 K", "program": "The DFT code and BoltzTraP2 26.3.1", "known_error": "In our tests against HSE06 with spin–orbit coupling, r²SCAN's mean masses were 8% off for the electrons of 12 semiconductors and 13% off for the holes of nine, which were mostly too light."}, "notes": ["A carrier's mass is the harmonic mean over directions.", "The distance to the next band is the least at one k-point, among the states within 0.1 eV of the edge.", "Coordinates of k are in the reciprocal axes of the conventional cell.", "The remaining notes are on the crystal's structure and ground state.", "The gap in r²SCAN is typically 20 to 30% too narrow, by our tests."], "caution": "Some of these results are doubtful; see the notes after them.", "structure": {"cell": {"a": 6.014, "b": 11.275, "c": 12.593, "beta": 92.23}, "sites": [["Sr", "8f", 0.231, 0.116, 0.4234], ["Sr", "8f", 0.2445, 0.2013, 0.8594], ["Ta", "8f", 0.2347, 0.4982, 0.3364], ["N", "4e", 0, 0.5822, 0.25], ["N", "4e", 0, 0.9998, 0.25], ["N", "8f", 0.1714, 0.3373, 0.3745], ["N", "8f", 0.2117, 0.0934, 0.0411]], "relaxed_in": "r²SCAN", "starting_structure": "a measured one from the Crystallography Open Database"}, "values": {"electron_mass_mₑ": 1.7, "electron_masses_by_direction_mₑ": {"at 8° from the normal to the bc plane": 0.98, "along b": 2.4, "at 8° from c": 3.0}, "electron_density_of_states_mass_mₑ": 3.4, "effective_density_of_conduction_states_at_300_K_per_cm3": 1.6e+20, "conduction_bottom_at": "near k = (0, 0.71, 0)", "distance_to_the_next_conduction_band_eV": 0.0, "hole_mass_mₑ": 2.5, "hole_masses_by_direction_mₑ": {"at 39° from a": 1.3, "at 39° from the normal to the ab plane": 3.9, "along b": 6.4}, "hole_density_of_states_mass_mₑ": 3.8, "effective_density_of_valence_states_at_300_K_per_cm3": 1.9e+20, "valence_top_at": "near k = (0.07, 1, 0.1)", "distance_to_the_next_valence_band_eV": 0.04}, "ground_state": {"method": "r²SCAN", "program": "dft", "energy_above_hull_meV_per_atom": 0, "magnetic_order": "none"}, "notes_on_the_results": {"notes": ["HSE06 puts the conduction bottom at Γ, so the electrons' masses may differ from these.", "The remaining notes are on the crystal's structure and ground state.", "An estimate puts this formula's other structure higher. It rests on a stored DFT result in the DFT code's r²SCAN+rVV10, shifted by a fit to the scale of the DFT code's r²SCAN. Only the shift depends on a structure that a learned potential relaxed."]}, "run_times": {"this_property": ["r²SCAN single point with band energies, 6 runs (24 atoms, 24 k-points): from 16 s (bands at 44 k-points) to 94 s (bands at 320 k-points) on 16 vCPUs, summing to 6.2 min.", "r²SCAN single point with band energies (24 atoms, 24 k-points, bands at 2 k-points): 18 s on 4 vCPUs (Intel Xeon).", "BoltzTraP2, band interpolation and Boltzmann transport (24 atoms, 11 bands, 707 irreducible k-points): 30 s on 4 vCPUs (Intel Xeon).", "Together these used 1.7 vCPU-hours."]}}